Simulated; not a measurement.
{"material": "amorphous W₆₄B₃₆", "family": "amorphous metals", "design": {"base": "W", "second": "B", "second_percent": 36, "third": null, "third_percent": 0, "fourth": null, "fourth_percent": 0}, "nominal_atomic_percent": {"B": 36.0, "W": 64.0}, "method": "One cell of this glass, which learned potentials quenched from the melt and DFT then relaxed. One cell's values scatter about the glass's. So fast a quench leaves more disorder than a real glass has, and the composition may really crystallise or unmix. VASP then calculated the cells in r²SCAN at one k-point, without spin. A cell counts as relaxed if no force is over 0.15 eV/Å. For the moduli, our DFT code relaxed the atoms of this cell further, to a tolerance of 0.01 eV/Å, in r²SCAN at one k-point, at VASP's volume and with spin treated as in VASP. No atom moved by more than 0.01 Å. Our DFT code then relaxed the atoms again under each of six strains, at ±1%. A cell gives no moduli if an atom then moves by over 0.15 Å. One k-point is coarse for a metal, so a finer mesh could move the moduli either way. The moduli are Voigt's averages, an upper bound. Neighbours are counted within the mean of their solid-angle shells (but within 0.4 Å of the sum of their covalent radii for a pair of B or P with B, Si, P or Ge), and their means are over the atoms. The mean bond length averages each kind of bond's median. The formation energy is from the elements' crystals and molecules, whose runs had their own cutoff and k-meshes, with no correction.", "check_against_measurements": {"summary": "Against measurements on amorphous metals, this method's mean error, and its root-mean-square error in a change, were: density 3% high and 9% (31 cases); Young's modulus 9% low and 17% (58 cases, and 2 with no value). Over amorphous materials of all sorts, they were 1% high and 2% for 50 bond lengths, and 1% high and 13% for 53 coordination numbers. No formation energy or thermal conductivity was compared. Magnetisations were compared almost only for alloys rich in Fe, Co and Ni. The spins start parallel, so a dilute alloy can keep a moment here and really be no ferromagnet, as Co₄₅Y₅₅ did, with 0.12 T. Moduli for which DFT relaxed the atoms under strain, as here, weren't compared with measurements. In those that were, a learned potential proposed how the atoms shift, which relaxes them less fully, and so gives stiffer values. So this record's method is probably further below measured moduli, on average, than that comparison shows.", "properties": {"density": {"bar": "missed, with an error in a change of 9%, against a bar of 5.5% and 80% for predicting no change", "least_change_taken_as_resolved": "10%"}, "Young's modulus": {"bar": "unchecked", "least_change_taken_as_resolved": "22%"}}}, "atoms_in_the_cell": {"B": 36, "W": 64}, "density_g_per_cm3": 15.961, "youngs_modulus_gpa": 233.912, "mean_coordination": 11.32, "mean_bond_length_angstrom": 2.613, "formation_energy_ev_per_atom": 0.087, "bulk_modulus_gpa": 290.594, "shear_modulus_gpa": 85.629, "failures": [], "structure_from_the_learned_potential": {"cubic_cell_side_angstrom": 10.824, "positions_angstrom": {"B": [[3.174, 2.088, 1.194], [6.433, 3.866, 4.074], [1.363, 8.414, 8.897], [1.159, 0.58, 9.017], [9.25, 10.283, 6.322], [8.985, 6.115, 1.638], [9.544, 2.804, 3.503], [1.326, 10.149, 2.451], [5.916, 7.681, 1.981], [3.214, 6.719, 5.042], [0.258, 8.85, 2.632], [6.979, 8.278, 5.066], [3.793, 8.229, 10.661], [9.073, 7.842, 9.786], [8.099, 9.158, 10.418], [8.523, 1.977, 0.599], [1.686, 5.894, 1.1], [10.663, 3.119, 8.54], [6.375, 9.875, 7.845], [1.891, 8.882, 5.698], [1.591, 2.679, 0.829], [10.038, 3.07, 6.858], [2.335, 3.173, 2.399], [4.144, 9.673, 4.006], [4.654, 9.204, 7.867], [5.839, 3.321, 1.035], [1.361, 1.068, 4.85], [2.636, 0.636, 7.901], [9.554, 8.853, 3.406], [9.638, 6.163, 4.653], [9.966, 4.901, 8.918], [6.387, 2.281, 9.065], [9.179, 1.17, 3.344], [2.737, 5.582, 6.181], [7.01, 2.51, 10.819], [4.803, 2.978, 8.995]], "W": [[3.066, 10.755, 5.801], [6.057, 5.284, 2.28], [2.409, 8.337, 3.574], [9.15, 8.059, 5.783], [1.181, 1.969, 6.942], [1.145, 4.639, 7.391], [7.671, 0.538, 9.908], [6.158, 7.639, 7.116], [6.977, 9.701, 1.531], [2.951, 7.709, 7.277], [0.129, 4.097, 4.751], [8.613, 4.255, 0.437], [0.204, 4.151, 1.898], [3.701, 4.253, 0.434], [8.013, 10.33, 4.272], [7.858, 7.466, 3.144], [5.573, 1.996, 5.253], [5.021, 1.109, 0.439], [10.528, 9.731, 9.948], [5.021, 6.848, 9.343], [2.348, 6.655, 9.778], [6.157, 4.512, 10.034], [6.28, 4.081, 7.209], [4.918, 0.691, 8.323], [1.76, 0.36, 0.587], [1.079, 4.3, 10.07], [5.047, 7.565, 4.039], [0.498, 1.627, 2.823], [10.448, 6.32, 10.761], [7.147, 5.931, 5.29], [7.43, 0.938, 6.981], [5.797, 9.264, 9.925], [2.577, 2.944, 4.714], [9.819, 0.933, 8.15], [0.647, 9.757, 7.277], [7.263, 6.991, 0.283], [10.536, 1.924, 10.55], [2.634, 5.357, 3.271], [2.728, 2.155, 9.627], [10.651, 7.11, 8.163], [4.636, 4.9, 5.2], [9.477, 8.333, 1.194], [9.978, 1.317, 5.374], [4.587, 3.005, 2.852], [7.335, 2.273, 2.503], [8.544, 4.733, 3.302], [0.094, 6.611, 2.892], [5.631, 0.308, 3.259], [4.198, 9.509, 1.55], [2.923, 9.808, 9.409], [7.991, 6.168, 8.641], [2.998, 0.724, 3.155], [8.452, 9.154, 8.108], [3.714, 2.654, 7.002], [5.592, 9.938, 5.754], [8.084, 3.088, 5.464], [3.907, 6.75, 1.403], [0.894, 6.838, 5.521], [1.545, 8.384, 0.894], [9.418, 0.134, 1.491], [0.284, 9.882, 4.55], [3.767, 4.92, 8.222], [8.406, 3.2, 8.673], [9.334, 5.204, 6.641]]}}, "structure_relaxed_by_dft": {"cubic_cell_side_angstrom": 10.814, "positions_angstrom": {"B": [[3.138, 2.008, 1.229], [6.412, 3.871, 4.03], [1.44, 8.402, 8.78], [1.176, 0.571, 8.994], [9.24, 10.241, 6.241], [9.032, 6.167, 1.619], [9.488, 2.768, 3.495], [1.276, 10.097, 2.454], [5.911, 7.677, 1.995], [3.232, 6.688, 5.023], [0.388, 8.689, 2.742], [6.989, 8.263, 5.057], [3.767, 8.193, 10.663], [9.117, 7.939, 9.827], [8.235, 9.338, 10.487], [8.494, 2.081, 0.359], [1.688, 5.865, 1.082], [10.586, 3.105, 8.506], [6.413, 9.918, 7.878], [1.89, 8.815, 5.681], [1.589, 2.668, 0.819], [9.946, 2.992, 6.856], [2.317, 3.198, 2.399], [4.202, 9.66, 4.02], [4.687, 9.222, 7.815], [5.722, 3.309, 1.036], [1.324, 1.079, 4.859], [2.654, 0.675, 7.91], [9.713, 8.54, 3.615], [9.576, 6.047, 4.668], [9.926, 4.96, 8.997], [6.3, 2.377, 9.014], [9.157, 1.127, 3.234], [2.734, 5.67, 6.298], [6.927, 2.601, 10.763], [4.718, 3.029, 8.975]], "W": [[3.076, 10.693, 5.825], [6.069, 5.29, 2.192], [2.487, 8.322, 3.621], [9.1, 7.999, 5.817], [1.153, 1.939, 6.912], [1.107, 4.586, 7.363], [7.477, 0.572, 9.855], [6.254, 7.683, 7.096], [6.923, 9.658, 1.535], [3.024, 7.761, 7.25], [0.058, 4.029, 4.79], [8.618, 4.356, 0.363], [0.17, 4.118, 1.855], [3.558, 4.193, 0.525], [8.104, 10.153, 3.987], [7.884, 7.414, 3.172], [5.549, 2.035, 5.297], [4.979, 1.049, 0.526], [10.677, 9.684, 9.943], [4.997, 6.909, 9.22], [2.35, 6.656, 9.758], [6.039, 4.589, 10.102], [6.254, 4.232, 7.272], [4.896, 0.724, 8.302], [1.716, 0.298, 0.587], [1.076, 4.313, 10.034], [5.099, 7.551, 4.067], [0.489, 1.572, 2.774], [10.462, 6.412, 10.775], [7.154, 5.906, 5.241], [7.46, 1.008, 6.971], [5.796, 9.247, 9.939], [2.555, 2.92, 4.673], [9.828, 0.874, 8.142], [0.606, 9.675, 7.201], [7.31, 7.055, 0.294], [10.588, 1.947, 10.488], [2.591, 5.329, 3.293], [2.763, 2.086, 9.684], [10.665, 7.1, 8.181], [4.609, 4.904, 5.215], [9.516, 8.441, 1.323], [9.884, 1.312, 5.313], [4.581, 2.96, 2.87], [7.308, 2.342, 2.398], [8.515, 4.68, 3.18], [0.11, 6.506, 2.941], [5.664, 0.333, 3.316], [4.195, 9.48, 1.561], [2.959, 9.782, 9.405], [7.97, 6.274, 8.657], [2.975, 0.654, 3.189], [8.48, 9.184, 8.116], [3.701, 2.644, 6.989], [5.689, 10.01, 5.74], [8.038, 3.156, 5.452], [3.937, 6.715, 1.391], [0.874, 6.781, 5.543], [1.613, 8.293, 0.975], [9.296, 0.251, 1.287], [0.346, 9.883, 4.525], [3.71, 4.929, 8.221], [8.337, 3.206, 8.761], [9.302, 5.178, 6.721]]}}, "run_times": ["tight r²SCAN relaxation in our DFT code, 6 runs (100 atoms): 17 to 30 s each on 16 vCPUs (AMD EPYC, Intel Xeon).", "r²SCAN relaxations in our DFT code at a strain of each sign, 20 runs (100 atoms): 35 to 138 s each on 16 vCPUs (AMD EPYC, Intel Xeon)."]}